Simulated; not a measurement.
{"formula": "LaCuAgSi2", "space_group": "I-4m2", "property": "Bader charges", "method": {"name": "r²SCAN, with Bader's analysis of the density", "program": "our DFT code", "known_error": "In our tests on over 100 crystals, our DFT code's and VASP's mean charges of an element differed by 0.01 e in the median, and by about 0.3 e at most, in perchlorates, where our DFT code's match a calculation with all the electrons."}, "notes": ["A Bader charge is not an oxidation state: in a salt it's usually smaller, and in an alloy it also counts how the atoms share the space.", "Our own script averages the atoms' charges, and gives any maximum of the density on a bond between two like atoms of a non-metal or metalloid to those atoms.", "Electrons between the atoms, as in an electride, count as an atom's unless the density has a maximum there."], "structure": {"cell": {"a": 4.238, "c": 10.276}, "sites": [["La", "2a", 0, 0, 0], ["Cu", "2c", 0, 0.5, 0.25], ["Ag", "2d", 0, 0.5, 0.75], ["Si", "4e", 0, 0, 0.384]], "relaxed_in": "r²SCAN", "starting_structure": "a calculated one from the Open Quantum Materials Database"}, "values": {"mean_charges_e": {"La": 1.53, "Cu": -0.16, "Ag": -0.48, "Si": -0.44}, "mean_basin_volumes_Å3": {"La": 21.2, "Cu": 14.9, "Ag": 19.0, "Si": 18.6}}, "ground_state": {"method": "r²SCAN", "program": "our DFT code", "energy_above_hull_meV_per_atom": 35, "magnetic_order": "none"}, "run_times": {"this_property": ["Our DFT code, r²SCAN single point with Bader charges (5 atoms, 972 k-points): 21 s on 4 vCPUs (Intel Xeon)."]}}